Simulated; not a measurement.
{"formula": "S", "space_group": "R-3", "property": "sound speeds, the Debye temperature, and rough estimates of the thermal conductivity", "method": {"name": "Christoffel's equation for sound, starting from the crystal as relaxed in vdW-DF3-opt2", "program": "VASP 6.6.1", "run_in": "vdW-DF3-opt2", "by_quantity": ["Debye temperature, longitudinal speed of sound, transverse speed of sound: vdW-DF3-opt2, from the elastic constants"], "in_general": "The elastic constants, from strained cells in the ground state's own method, give the speeds and the Debye temperature. Cahill's model gives the conductivity of a glass, and Slack's formula a rough one for the crystal, with no scattering calculated and the anharmonicity guessed from Poisson's ratio. In our test on 51 measured crystals, with r²SCAN's elastic constants, Slack's was typically off by a factor of 2.6, either way. The ground state's own program gives the stresses. Our own scripts fit the elastic constants to them, and apply the published formulas.", "caveats": ["Its strongest bonds join up in one direction at most, so the forces between its chains, molecules, ions or lone atoms set most of its speeds. Vibrations, which are left out, would soften those forces. Cahill's model counts every atom, and so can be too high for a crystal of stiff molecules."]}, "notes": ["Its strongest bonds join up in one direction at most, so the forces between its chains, molecules, ions or lone atoms set most of its speeds. Vibrations, which are left out, would soften those forces. Cahill's model counts every atom, and so can be too high for a crystal of stiff molecules."], "values": {"longitudinal_sound_speed_of_a_polycrystal_in_km/s": 3.53, "shear_sound_speed_of_a_polycrystal_in_km/s": 2.13, "Debye_mean_of_the_sound_speeds_in_km/s": 2.28, "highest_sound_speed_in_any_direction_in_km/s": 4.24, "lowest_sound_speed_in_any_direction_in_km/s": 1.72, "acoustic_impedance_of_a_polycrystal_in_MRayl": 8.4, "Debye_temperature_from_the_elastic_constants_in_K": 241, "least_lattice_thermal_conductivity_at_300_K_by_Cahill's_model_in_W/(m_K)": 0.53, "lattice_thermal_conductivity_at_300_K_by_Slack's_formula_in_W/(m_K)": 2.3}, "structure": {"cell": {"a": 10.572, "c": 4.137}, "sites": [["S", "18f", 0.0425, 0.1955, 0.11]], "relaxed_in": "vdW-DF3-opt2", "starting_structure": "a measured one from the Crystallography Open Database"}, "notes_on_the_results": {"notes": ["Sound, from the elastic constants by VASP's vdW-DF3-opt2: in a polycrystal 3.53 km/s lengthwise and 2.13 in shear, from a bulk modulus of 15.3 GPa, a shear modulus of 10.8 GPa and a density of 2.39 g/cm³. Its acoustic impedance is 8.4 MRayl.", "The three waves' speeds in km/s are 4.12, 2.65 and 1.87 along a; 2.77, 2.01 and 2.01 along c. Over all directions they range from 1.72 to 4.24.", "Debye temperature: 241 K, from a mean speed of 2.28 km/s, which is over the single crystal's directions and weights the slowest waves most.", "Cahill's model gives 0.53 W/(m K) at 300 K for the conductivity that its lattice would have as a glass, which is roughly the least that it could have.", "Slack's formula gives 2.3 W/(m K) at 300 K, for 6 atoms in the primitive cell and a Grüneisen parameter of 1.34, which is only guessed from Poisson's ratio, 0.21. No scattering of phonons was calculated."]}, "run_times": {"this_calculation": ["The learned potential PET-OMat, finite-difference Hessian to precondition DFT's relaxation, 5 runs (6 atoms): 11 to 13 s each on 4 vCPUs (Intel Xeon), summing to 61 s.", "VASP, vdW-DF3-opt2 relaxation in a fixed cell for the elastic constants, 5 runs (6 atoms, 160 k-points): from 26 s (1 step) to 2.3 min (3 steps) on 16 vCPUs, summing to 7.9 min.", "Together these used 2.2 vCPU-hours."]}}